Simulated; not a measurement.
{"formula": "Ba6SnNb4O18", "space_group": "R-3m", "property": "point defect", "of": {"defect": "Al on Sn's site"}, "method": {"name": "r²SCAN supercell at one k-point, searched from several starting structures in PBEsol, relaxed in VASP, given its energies by single points in our DFT code, corrected for its size, and set against HSE06's band edges", "program": "VASP 6.6.1 for the supercells' structures, with our DFT code for their energies, our DFT code for the band edges and the permittivity, and pydefect 0.10.1 for the correction", "known_error": "Twenty-four acceptors' levels were 0.26 eV from measured ones on average, and mostly too deep; formation energies were 0.5 eV off for Schottky and Frenkel pairs, nearly all in halides, and a like calculation of neutral oxygen vacancies was 0.8 eV off. All those tests but the oxygen vacancies' had VASP's energies for the supercells, and not our DFT code's. The cells weren't relaxed again in our DFT code, which would usually change the energies only slightly."}, "notes": ["Charges from +3 to −1 were calculated, in a supercell of 87 atoms whose images lie 10.1 Å apart. There, at one mean-value k-point, away from Γ, VASP relaxed 17 defect structures with PBEsol, and then, with r²SCAN, the best at each charge that the defect held. A relaxation stops, often at its first step in the second functional, once it is predicted to gain under 4 meV more in the first or 8 meV in the second, and that gain is counted. One that runs out of steps may have up to 50 meV left. The size correction (after Kumagai and Oba) uses a static permittivity of 20 to 37 by axis.", "This Al has no valence electron left to give once the defect's charge is −1, so at +1 the further holes are on the host's atoms. Only the nearest neighbours are listed, so longer bonds may be left out. In such a compound of Nb, HSE06's gap may be too wide as well as too narrow, and the levels' depths err with it. The edges' error also passes into the formation energies of charged states, and of those with a shallow or localised carrier.", "The remaining notes are on the crystal's structure and ground state.", "In a wide-gap oxide of Ti, V, Nb, Ta, Mo or W, the gap in r²SCAN is typically 0 to 15% below the measured edge of absorption, by our tests."], "caution": "Some of these results are doubtful; see the notes after them.", "values": {"host_band_gap_eV": 4.76, "stable_charges": null, "transition_levels": [{"charges": "+1/-1", "above_valence_band_eV": null, "below_conduction_band_eV": null}], "formation_energy_with_fermi_level_at_valence_band_top_eV": {"+1": null, "-1": 2.76}, "formation_energy_with_fermi_level_in_mid_gap_eV": 0.37, "growth_for_these_energies": {"favours_the_defect": "most", "chemical_potentials_from_elements_at_0_K_eV": {"Al": -7.07, "Sn": -4.4}, "in_equilibrium_with": ["O₂ gas at 1000 K and 1 bar", "solid Ba₅Nb₄O₁₅ from the Materials Project", "solid BaAl₂O₄ from the Materials Project", "solid Ba₄AlNbO₈ (structure by analogy)"]}}, "structure": {"cell": {"a": 5.816, "c": 42.607}, "sites": [["Ba", "6c", 0, 0, 0.086], ["Ba", "6c", 0, 0, 0.1864], ["Ba", "6c", 0, 0, 0.3614], ["Sn", "3a", 0, 0, 0], ["Nb", "6c", 0, 0, 0.2762], ["Nb", "6c", 0, 0, 0.4492], ["O", "18h", 0.1635, 0.8365, 0.6944], ["O", "18h", 0.1636, 0.8364, 0.2521], ["O", "18h", 0.1634, 0.8366, 0.5313]], "relaxed_in": "r²SCAN", "starting_structure": "a calculated one from the Materials Cloud three-dimensional crystals database, as copied in the data set Massive Atomic Diversity"}, "ground_state": {"method": "r²SCAN", "program": "our DFT code", "energy_above_hull_meV_per_atom": 0, "magnetic_order": "none"}, "notes_on_the_results": {"notes": ["Aligned by the mean electrostatic potential, HSE06's valence-band top lies 0.74 eV below r²SCAN's, and its conduction-band bottom 0.31 eV above r²SCAN's, whose gap is 3.72 eV with the supercell's settings. These values leave out spin–orbit coupling, which narrows the ground state's gap by 0.02 eV. Unless it is said below, a deep level stays put while those edges move, so its depth changes by that edge's shift.", "The formation energies and levels are from single points in our DFT code with r²SCAN, at the same k-point, on the structures that VASP relaxed: the perfect cell's and the defect's at charges of +3, +2, +1, 0 and −1, and also as the trapped hole distorts it. The elements' energies are our DFT code's too, as the chemical potentials are. The structures, the spins, the orbitals that decide which states count and the relaxation that follows a capture are VASP's. So are r²SCAN's own gap and band edges above.", "It isn't clear whether one of its orbitals shifts with a band edge from r²SCAN to HSE06, which leaves its level (+2/+1) unsettled.", "At a charge of −1, it has 6 O at 1.97 to 2.04 Å, where Sn had 6 O at 2.08 Å. At a charge of +1, it has 6 O at 1.82 to 2.08 Å, where Sn had 6 O at 2.08 Å, and lies 0.3 Å off the site, and two O have formed a bond of 1.55 Å. At a charge of +2, with one unpaired electron and 59% of the atoms' spin on four O, it has 6 O at 1.81 to 2.02 Å, where Sn had 6 O at 2.08 Å, and lies 0.3 Å off the site, and 2 O atoms have moved 0.7 Å towards the defect's site, and two O have formed a bond of 1.51 Å.", "The following capture's numbers are only for information, and aren't settled, since one of its two states is never stable. At a charge of 0 the defect can capture an electron from the conduction-band bottom, which frees 3.81 eV. The atoms then move, by 2.6 amu^½ Å in mass-weighted distance, and give 1.10 eV to phonons, so the emission peaks at 2.71 eV. Of that relaxation, 0.32 eV is the correction for the cell's size, mostly for the ions' polarisation beyond it. The motion and its forces are only those within the cell. By the forces that set off that motion, the phonons' mean energy is 54 meV, and so the Huang–Rhys factor is 20. That makes the band 0.57 eV wide at half its height in the cold, and 0.65 eV at 300 K. The two states' parabolas cross 1.7 eV up, which is the classical barrier to capture without light. Any error in HSE06's gap passes into these energies. This capture is at the level (0/−1), 0.95 eV above the valence-band top and 3.81 eV below the conduction-band bottom. That isn't among the levels above, since the state at a charge of 0 misses being stable by 0.03 eV where it comes nearest. In that state the hole traps itself. 67% of its orbital is on one O, with 16% in all on two more O nearby. The first O's bond to Al, of 1.97 Å, shortens by 0.03 Å, its bond to Nb, of 2.09 Å, lengthens by 0.29 Å, and its 4 bonds to Ba, of 2.87 to 2.97 Å, lengthen by between 0.02 and 0.06 Å. Stiff modes rule the phonons' mean energy, so the Huang–Rhys factor is a lower bound. The electron is taken from its band's edge, though by this method it first traps itself in this crystal, by 0.57 eV, which would lower the zero-phonon line by as much. In our tests in GaN, this method's emission peaks were 0.15 to 0.9 eV too low.", "The energy at a charge of +2 turns on whether one of its orbitals shifts with a band edge from r²SCAN to HSE06, so neither that nor its levels are settled. Whether a charge more positive than +1 is stable isn't known, since that turns on an energy that this method can't give.", "With the Fermi level at the valence-band top, the formation energy is 1.80 eV at a charge of 0. By these runs that charge is never stable.", "O₂ is taken as no richer than at 1000 K and 1 bar, and all else is at 0 K. With the Fermi level less than 2.01 eV below the conduction-band bottom its energy is below zero, so it would form until it had pushed the Fermi level back.", "With two or more holes, this defect may have a lower structure than the search found, since two O atoms can then bond, and not every pair was tried. So the values that this is likeliest to change aren't given, and the others are for the structures that were found."]}, "run_times": {"this_property": ["Our DFT code, r²SCAN single point (29 atoms, 32 k-points): 14 s on 4 vCPUs (AMD EPYC).", "Our DFT code, HSE06 single point with band energies (29 atoms, 16 k-points, bands at 5 k-points): 3.0 min on 16 vCPUs (AMD EPYC).", "Our DFT code, r²SCAN single point with band energies (29 atoms, 50 k-points, bands at 4 k-points): 18 s on 4 vCPUs (AMD EPYC).", "Our DFT code, r²SCAN DFPT Γ-point phonons, permittivity and Born charges with their ground state (29 atoms, 32 k-points, further k-points of its own for the field's response): 1.8 min on 16 vCPUs (AMD EPYC).", "pydefect, finite-size charge corrections, 25 runs: 2 to 4 s each on 4 vCPUs (AMD EPYC), summing to 66 s.", "Our DFT code, r²SCAN single point, 7 runs (87 atoms, 1 k-point): from 32 s to 1.8 min (spin-polarised, charged cell) on 4 vCPUs (Intel Xeon), summing to 7.0 min.", "Our DFT code, r²SCAN single point with band energies (29 atoms, 50 k-points, bands at 13 k-points): 47 s on 4 vCPUs (Intel Xeon).", "Its runs, timed or not, include those on the perfect crystal, and any on an element, but not those behind its hull of competing phases."]}}